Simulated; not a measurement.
{"step": "Si3H8* → SiH3SiHSiH3* + H*", "covered_by": "CO*, 4 in the cell, or 3.6 a nm²", "face": "CoSi₂(111)", "about": "Part of a network of reactions for the thermal atomic layer deposition of CoSi2 on itself. The slab was cut from the crystal at rev-vdW-DF2's lattice (a = 5.349 Å), and is 10.7 Å thick, with its lowest 50% of atoms held and Si outermost. In rev-vdW-DF2 it had the lowest surface energy of 18 endings of 9 low-index faces that aren't polar, each in its smallest cell, at chemical potentials midway between those of the film's equilibria with its two neighbouring solids. In rev-vdW-DF2's tests of this slab with Cl, CO and an adatom, a finer k-mesh than the energies' moved an energy of adsorption by up to 0.02 eV (1.6%), a wider cell (where the site was the same) by 0.01 eV (1.2%), and more held layers by 0.09 eV (7.5%), where the percentages are of those energies' mean size.", "method": "Plane-wave PAW DFT in our DFT code. rev-vdW-DF2 made the structures and vibrations, from starts that learned potentials proposed, and r²SCAN+rVV10, optB88-vdW and RPBE are single points on those structures. optB88-vdW is close kin to rev-vdW-DF2, so their agreement shows little. RPBE has no dispersion, so it binds large fragments too weakly, to the slab and to each other. A star marks what is adsorbed. Energies are electronic, with no zero-point energy unless they say so. PET-MAD ran with D3 dispersion. The slab is Co36Si72, with its lowest 54 atoms held, in a cell of 1.12 nm² by 30 Å, with a dipole correction. Its k-mesh is 2×2 shifted for structures and 3×3 shifted for energies, which are extrapolated from a Gaussian smearing of 0.2 eV. Each energy had a search for lower electronic states. rev-vdW-DF2's also tested for a magnet, and the other methods have spin only where it found one. In a bond or a structure the slab's atoms are marked (s) and the layer's (l), and z is from the slab's highest atom under the layer alone. Atoms count as bonded within 1.22 times the sum of their covalent radii plus 0.1 Å, and hollows of different stacking aren't told apart. Wavenumbers are with the slab held still, so by the reduced mass the stretch of a bond to one of its atoms is too low, by up to about half where that atom is much the lighter. The layer is held still too, so the stretch of a heavy atom's bond to one of its light atoms can be several times too low. The layer's copies are spectators, and whatever the equation names is added to them. Every structure has that same count, which stay whole on the slab but are arranged anew, and its energy is taken against the layer alone, as its own search arranged it, which needn't be the lowest way. What is added can squeeze the spectators into the rest of a small cell, which can cost more than on a wide face at this coverage. Only a metal atom that is added, bare or in a complex, may bond to spectators, and not if one of its ligands is their like. Any other bond to one counts as another species, and so as another step. Whether such a layer would form, or last at a process's temperature, isn't tested here. Each reactant and product is at its lowest found, in a cell of its own with the whole layer. But Si3H8* was sought by landing the free molecule, so a lower form may lie behind a barrier. A path may pass through such a form, and the values still count from the given one.", "the_layer_alone_in_rev-vdW-DF2": {"copies_by_their_bonds": {"C to 1 Co": 4}}, "search": "The learned potential PET-MAD began 18 scans and 40 guesses with the bonds half made, tried tops in 160 further arrangements of the spectators, and refined the lowest. DFT tried 3 of its lowest paths, and a lower one may exist. Moves between sites, of the spectators too, are taken to be faster than the step.", "known_errors": ["Against 15 barriers of small molecules on Ru, Rh, Ir and NiAl, derived from measurements (three are those of functionals that match molecular beams, one of them RPBE), the mean absolute error was 0.41 eV (46% of the mean size) in rev-vdW-DF2, 0.50 (55%) in r²SCAN+rVV10, 0.35 (39%) in optB88-vdW and 0.16 (18%) in RPBE. On average rev-vdW-DF2 put the 7 from the gas 0.56 eV (77%) too low, the 5 splittings on the surface 0.29 eV (31%) too low and the 3 recombinations 0.28 eV (22%) too high. In rev-vdW-DF2, 29 differences between them of over 0.2 eV (0.87 on average) were 58% off, and 86% had the right sign. So rev-vdW-DF2 missed our pass mark (0.2 eV and 25%, with differences under 50% off and 85% right in sign). RPBE met it. Trends between faces are barely tested. No measured case had a halogen, a precursor or a large ligand, or was on Mo or a silicide.", "That check is of clean faces. Among spectators only two values were checked, water's binding among O on Ru and CO's barrier to burning among O on Rh (with 0.44 of a layer, against the measured 0.5), and the mean absolute error was 0.18 eV (20% of the mean size) in rev-vdW-DF2, 0.33 (37%) in r²SCAN+rVV10, 0.18 (21%) in optB88-vdW and 0.27 (30%) in RPBE. These are too few for a pass.", "A lower arrangement may exist. A fragment that is no step's reactant has seldom had such a start.", "Of 161 random states and tops on covered faces, a search twice as long from another seed found one lower by over 0.1 eV for 29 (18%), by 1.12 eV at most, and only a higher one for 25. It found one for 1 of the 2 that had none.", "In 14 random cases with no spin in the narrower cells, VASP's r²SCAN+rVV10 gave the saddles' heights over their two ends within 0.008 eV of this program's on average (1.0% of their mean size), and 0.04 eV at worst."], "outcome": "The top is a saddle that was converged on DFT's forces, with a negative curvature along its mode. DFT relaxations from its two sides gave the structures before and after it. Those could stop at 0.05 eV/Å, so either may be a shelf and no true minimum.", "top_above_the_reactants_eV": {"covered": {"rev-vdW-DF2": 0.5, "r²SCAN+rVV10": 0.48, "optB88-vdW": 0.59, "RPBE": 0.76, "range": "0.28 eV, 48% of their mean size (0.11 eV without RPBE)"}}, "top_above_the_free_molecule_eV": {"covered": {"rev-vdW-DF2": 0.01, "r²SCAN+rVV10": 0.01, "optB88-vdW": -0.06, "RPBE": 1.14, "range": "1.20 eV, 393% of their mean size (0.07 eV without RPBE)", "signs": "differ, but only by RPBE's"}}, "top_above_the_products_eV": {"covered": {"rev-vdW-DF2": 1.16, "r²SCAN+rVV10": 1.34, "optB88-vdW": 1.1, "RPBE": 0.99, "range": "0.35 eV, 31% of their mean size (0.24 eV without RPBE)"}}, "reaction_energy_eV": {"covered": {"rev-vdW-DF2": -0.66, "r²SCAN+rVV10": -0.86, "optB88-vdW": -0.51, "RPBE": -0.23, "range": "0.63 eV, 112% of their mean size (0.35 eV without RPBE)", "signs": "agree"}, "clean": {"rev-vdW-DF2": -1.51, "r²SCAN+rVV10": -2.09, "optB88-vdW": -1.13, "RPBE": -1.25}}, "rates": {"about": "By transition-state theory, at kT/h over the highest in free energy of the top and the two sides, with no tunnelling, diffusion or count of equivalent paths. Where two fragments meet, a constant is per site, and is to be multiplied by both coverages. The adsorbate's atoms vibrate harmonically on a rigid slab, with imaginary modes and those under 50 cm⁻¹ raised to that, which understates the entropy of what is loosely bound. They leave out the layer's own vibrations and the entropy of its arrangements.", "°C": [200, 300, 400], "forward": {"rev-vdW-DF2_zero_point_change_to_the_top_eV": -0.07, "rev-vdW-DF2_prefactor_over_the_top_at_300_°C_per_s": "8.6e+11", "log10_rate_constant_per_s": {"rev-vdW-DF2": [7.4, 8.2, 8.8], "r²SCAN+rVV10": [7.6, 8.4, 8.9], "optB88-vdW": [6.4, 7.4, 8.1], "RPBE": [4.5, 5.8, 6.8], "range": [3.1, 2.6, 2.1], "range_without_RPBE": [1.2, 1.0, 0.8]}}, "backward": {"rev-vdW-DF2_zero_point_change_to_the_top_eV": -0.07, "rev-vdW-DF2_prefactor_over_the_top_at_300_°C_per_s": "1.1e+13", "log10_rate_constant_per_s": {"rev-vdW-DF2": [1.4, 3.5, 4.9], "r²SCAN+rVV10": [-0.5, 1.9, 3.6], "optB88-vdW": [2.1, 4.0, 5.4], "RPBE": [3.2, 5.0, 6.2], "range": [3.7, 3.1, 2.6], "range_without_RPBE": [2.6, 2.1, 1.8]}}, "from_the_gas": {"about": "Of an ideal gas that is trapped at every collision, and then either leaves or takes this step, on 15 sites a nm². It assumes a free way to where the path begins, which may be a ready hole in the layer, so the real chance may be orders of magnitude lower.", "collisions_per_site_and_s_at_10_Pa": [8400.0, 7600.0, 7000.0], "log10_chance_per_collision_if_the_way_in_is_free": {"rev-vdW-DF2": [-4.7, -4.6, -4.5], "r²SCAN+rVV10": [-4.7, -4.6, -4.5], "optB88-vdW": [-3.9, -3.9, -3.9], "RPBE": [-16.7, -14.5, -13.0], "range": [12.8, 10.6, 9.1], "range_without_RPBE": [0.8, 0.7, 0.6]}}}, "in_rev-vdW-DF2": {"apart": {"Si3H8*": "it lies clear of the slab", "H*": "H to 1 Si", "SiH3SiHSiH3*": "Si to 1 Co and 1 Si"}, "along_the_path": {"before": {"eV_against_the_top_on_the_structures_mesh": -0.4, "parting_Si5–H7_Å": 1.53, "bonded": "no bond to the slab"}, "top": {"eV_against_the_top_on_the_structures_mesh": 0.0, "parting_Si5–H7_Å": 1.73, "bonded": "Si to 1 Si; H to 1 Si"}, "after": {"eV_against_the_top_on_the_structures_mesh": -0.68, "parting_Si5–H7_Å": 2.59, "bonded": "Si to 1 Si; H to 1 Co and 1 Si"}}, "at_the_top": {"bonds_to_the_slab_Å": {"Si5–Si(s)": [2.69], "H7–Si(s)": [1.69]}, "own_bonds_Å": {"Si1–H2": 1.5, "Si1–H3": 1.5, "Si1–H4": 1.49, "Si1–Si5": 2.35, "Si5–H6": 1.51, "Si5–H7": 1.73, "Si5–Si8": 2.35, "Si8–H9": 1.49, "Si8–H10": 1.49, "Si8–H11": 1.5}, "bader_charge_e": -0.17, "bader_charges_e": {"Si1": 2.05, "Si5": 0.79, "Si8": 2.04}, "work_function_eV": {"the_layer_alone": 5.38, "with_it": 4.89}, "wavenumbers_cm-1": "474i 42 47 62 90 102 119 191 209 297 409 417 422 479 523 547 593 632 673 818 839 879 888 894 899 1351 2072 2124 2128 2140 2150 2174 2177", "to_the_nearest_spectators_Å": ["H10–O(l) 2.75", "H4–O(l) 2.96", "H10–O(l) 2.99"], "structure_Å": "Si1 0.00 0.00 3.39; H2 -0.08 0.13 4.88; H3 -0.08 1.36 2.77; H4 1.29 -0.65 3.02; Si5 -1.81 -1.33 2.70; H6 -3.06 -0.80 3.34; H7 -2.58 -0.86 1.22; Si8 -1.59 -3.58 3.36; H9 -2.69 -4.43 2.81; H10 -0.28 -4.12 2.89; H11 -1.64 -3.60 4.85; Si(s) -1.53 -1.43 0.02; O(l) 2.40 -3.56 2.65; O(l) 4.20 -0.34 2.65; O(l) 0.46 -7.00 2.63"}}, "notes": ["On the clean face's lowest proposed path DFT found no saddle, as it only falls towards the products, so there is no top to compare.", "In RPBE the reactant lies above the free molecule at this structure, so barriers and rates from that state mean little there."], "doubts": ["The barrier to getting through the layer from the gas has no estimate here, and may be what limits this step.", "Some of these results are doubtful; see the notes after them."], "notes_on_the_results": {"doubts": ["In rev-vdW-DF2 1 of 6 starts of SiH3SiHSiH3* didn't stay as they were. The lowest of those became SiH3SiHSiH2* + H*, 0.13 eV above the given state, which may be short-lived.", "SiH3SiHSiH3* on the clean face is 0.40 eV higher in rev-vdW-DF2 in the lowest pose found with no bond past the usual limit.", "In rev-vdW-DF2 1 of 6 starts of SiH3SiHSiH3* on the clean face didn't stay as they were. The lowest of those became SiH3SiHSiH2* + H*, 0.01 eV below the given state, which may be short-lived."]}, "run_times": ["a search for a fragment's layers with the learned potential PET-MAD (144 atoms): 5,457 s on 16 vCPUs (AMD EPYC).", "anneals by molecular dynamics, and relaxations with a learned potential, and not DFT (116 atoms): 148 s on one shared H100.", "relaxations with a learned potential, and not DFT (116 atoms): 1 s on one shared H100.", "rev-vdW-DF2 relaxation of a slab in our DFT code, 4 runs (116 atoms): 117 to 369 s each on 16 vCPUs (AMD EPYC, Intel Xeon).", "rev-vdW-DF2 single point on a slab in our DFT code, with a search for lower electronic states, 4 runs (116 to 127 atoms): 44 to 869 s each on 16 vCPUs (AMD EPYC, Intel Xeon).", "a search for a fragment's poses with the learned potential PET-MAD (119 atoms): 894 s on 16 vCPUs (AMD EPYC).", "a search for a step's saddles with the learned potential PET-MAD, 2 runs (119 to 127 atoms): 2,794 to 3,680 s each on 16 vCPUs (AMD EPYC, Intel Xeon).", "a search for a fragment's poses among spectators with the learned potential PET-MAD (127 atoms): 609 s on 16 vCPUs (Intel Xeon).", "rev-vdW-DF2 search for a saddle and its ends in our DFT code, with the learned potential PET-MAD choosing the steps (127 atoms): 929 s on 16 vCPUs (AMD EPYC).", "r²SCAN+rVV10 single point on a slab in our DFT code, with a search for lower electronic states, 2 runs (116 to 127 atoms): 392 to 807 s each on 16 vCPUs (Intel Xeon).", "optB88-vdW single point on a slab in our DFT code, with a search for lower electronic states, 2 runs (116 to 127 atoms): 68 to 160 s each on 16 vCPUs (AMD EPYC).", "RPBE single point on a slab in our DFT code, with a search for lower electronic states, 2 runs (116 to 127 atoms): 39 to 41 s each on 16 vCPUs (AMD EPYC).", "rev-vdW-DF2 force constants of an adsorbate by finite differences in our DFT code, 2 runs (127 atoms): 548 to 962 s each on 16 vCPUs (AMD EPYC, Intel Xeon)."]}